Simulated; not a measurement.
{"formula": "Li2CoSnO4", "space_group": "P2/m", "property": "magnetic ground state among collinear orders", "method": {"name": "r²SCAN+U (U = 2.3 eV on Co)", "program": "dft", "known_error": "On oxides and halides with a U in our tests, it told rightly whether a magnet has a net moment or is an antiferromagnet in 158 of 184, missed measured ordered moments by 0.3 μB on average, and gave an order to 10 of 11 that really have none. Its competing phases and elements may have used any of our builds. Put on one zero, their energies agreed within 0.13 meV per atom in nine of ten, but about one magnetic run in fifty ended in another state."}, "notes": ["The moments are spins alone, and a site's is that within a sphere whose radius is about 0.4 of its atom's shortest bond.", "A label such as O1 counts that element's sites, in the structure's order.", "The values with spin–orbit coupling rest on a further run, with no atom moved and the spins started along c. All the others leave it out.", "In our tests on oxides, the gap in r²SCAN with a U missed measured ones by 0.5 eV on average, and was about as often too wide as too narrow."], "caution": "Some of these results are doubtful; see the notes after them.", "structure": {"cell": {"a": 5.194, "b": 3.061, "c": 5.315, "beta": 110.03}, "sites": [["Li", "1a", 0, 0, 0], ["Li", "1f", 0, 0.5, 0.5], ["Co", "1e", 0.5, 0.5, 0], ["Sn", "1g", 0.5, 0, 0.5], ["O", "2m", 0.2747, 0, 0.7474], ["O", "2n", 0.2586, 0.5, 0.2649]], "relaxed_in": "r²SCAN+U (U = 2.3 eV on Co)", "starting_structure": "a calculated one from the Materials Project"}, "values": {"magnetic_order": "antiferromagnetic", "kind_of_order_is_decided_in_this_method": true, "net_moment_μB_per_formula_unit": 0.0, "site_moments_μB": {"Co": [2.61, -2.61], "O1": [0.09, -0.09], "O2": [0.03, -0.03]}, "with_spin_orbit": {"sizes_of_spin_moments_μB": {"Co": 2.6}}, "without_it_on_the_same_k_points": {"sizes_of_spin_moments_μB": {"Co": 2.61}}, "list_of_orders": [{"order": "the ground state's order (spins opposed in none of the Co–Co pairs at 3.06 Å, none at 5.19 Å and all at 5.32 Å)", "energy_meV_per_magnetic_atom": -2.7}, {"order": "spins opposed in none of the Co–Co pairs at 3.06 Å, all at 5.19 Å and all at 5.32 Å", "energy_meV_per_magnetic_atom": -2.2}, {"order": "spins opposed in none of the Co–Co pairs at 3.06 Å, all at 5.19 Å and none at 5.32 Å", "energy_meV_per_magnetic_atom": -0.7}, {"order": "parallel spins", "energy_meV_per_magnetic_atom": 0}, {"order": "spins opposed in all of the Co–Co pairs at 3.06 Å, none at 5.19 Å and none at 5.32 Å", "energy_meV_per_magnetic_atom": 9.0}]}, "ground_state": {"method": "r²SCAN+U", "program": "dft", "energy_above_hull_meV_per_atom": 17}, "notes_on_the_results": {"notes": ["By their coarse meshes of k-points, the list's energies can be several meV off.", "Spins are parallel out to 5.19 Å, and opposed in all of the Co–Co pairs at 5.32 Å and in 1/3 at 6.03 Å. The spins form alternating (001) layers, 5.0 Å apart.", "This is the lowest state found from ten collinear starts. The list's distances and energies, per Co, are from rougher runs with fewer k-points, on the structure relaxed from parallel spins. With the full k-points, and relaxed only where that promised a gain, this state lies 2.7 meV per Co below parallel spins. Relaxing this order promised next to no gain, so its structure is the one to which the parallel start relaxed. The list leaves out further states, from +3.7 up.", "The electrons with a U may settle in several states, and this is the lowest that a search found in this cell."]}}